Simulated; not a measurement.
{"formula": "Fe(SO4)2", "space_group": "C2/m", "property": "magnetic ground state among collinear orders", "method": {"name": "r²SCAN+U+rVV10 (U = 2.5 eV on Fe)", "program": "dft", "known_error": "On oxides and halides with a U in our tests, it told rightly whether a magnet has a net moment or is an antiferromagnet in 158 of 184, missed measured ordered moments by 0.3 μB on average, and gave an order to 10 of 11 that really have none. Its competing phases and elements may have used any of our builds. Put on one zero, their energies agreed within 0.13 meV per atom in nine of ten, but about one magnetic run in fifty ended in another state."}, "notes": ["The moments are spins alone, and a site's is that within a sphere whose radius is about 0.4 of its atom's shortest bond.", "A label such as O2 counts that element's sites, in the structure's order."], "caution": "Some of these results are doubtful; see the notes after them.", "structure": {"cell": {"a": 8.175, "b": 5.27, "c": 6.115, "beta": 90.75}, "sites": [["Fe", "2a", 0, 0, 0], ["S", "4i", 0.3556, 0, 0.7508], ["O", "4i", 0.2343, 0, 0.9279], ["O", "4i", 0.2826, 0, 0.532], ["O", "8j", 0.0391, 0.2724, 0.2248]], "relaxed_in": "r²SCAN+U+rVV10 (U = 2.5 eV on Fe)", "starting_structure": "a calculated one from the Alexandria database"}, "values": {"magnetic_order": "ferromagnetic", "kind_of_order_is_decided_in_this_method": false, "net_moment_μB_per_formula_unit": 6.0, "magnetisation_T": 0.53, "site_moments_μB": {"Fe": 4.04, "O2": 0.25, "O3": 0.15, "O1": 0.07}, "spin_polarisation_at_fermi_level_percent": -100, "whole_band_gap_of_the_insulating_spin_eV": 7.03, "list_of_orders_from_another_structure_or_filling": [{"order": "parallel spins", "energy_meV_per_magnetic_atom": 0}, {"order": "spins opposed in all of the Fe–Fe pairs at 4.86 Å and all at 6.11 Å", "energy_meV_per_magnetic_atom": 2.9}, {"order": "spins opposed in half of the Fe–Fe pairs at 4.86 Å and none at 6.11 Å", "energy_meV_per_magnetic_atom": 22}, {"order": "spins opposed in all of the Fe–Fe pairs at 4.86 Å and none at 6.11 Å", "energy_meV_per_magnetic_atom": 88}]}, "ground_state": {"method": "r²SCAN+U+rVV10", "program": "dft", "energy_above_hull_meV_per_atom": 86}, "notes_on_the_results": {"notes": ["By their coarse meshes of k-points, the list's energies can be several meV off.", "The runs in the list of orders had another structure, spin state or filling of the orbitals than the ground state, so their energies don't measure the coupling of its spins.", "The polarisation is averaged over about 0.1 eV, and is negative since it favours the minority spin.", "In r²SCAN+rVV10 the crystal comes out antiferromagnetic instead.", "The crystal's relaxation moved far from the starting structure.", "The crystal's relaxation began in space group P-3m1 with 11 atoms in the primitive cell, and didn't keep that symmetry.", "The magnetic order is undecided, since the lowest states are too close to rank with confidence. One of them has opposed spins and no net moment, and the values are for another.", "This is the lowest state found from 13 collinear starts. The list's distances and energies, per Fe, are from rougher runs with fewer k-points, on one structure close to the final one. With the two compared states relaxed and with the full k-points, the best other state (spins opposed in half of the pairs at 4.86 Å and all at 6.11 Å) lies 2.7 meV per Fe higher. That state (spins opposed in half of the pairs at 4.86 Å and all at 6.11 Å) ends in a cell of another shape, which differs from this one by a strain of up to 10%, so the difference isn't a coupling of the spins alone. The list leaves out further states, from +93 up.", "The starting structure's symmetry leaves electrons in a partly filled degenerate level, so strains that split it were tried too, and led to this state.", "Parallel spins gain 329 meV per Fe on leaving the crystal's symmetry, under which the electrons share a degenerate level's orbitals equally. That comes from filling some of those orbitals rather than others, together with the distortion, and mostly from the filling if the atoms hardly move.", "The electrons with a U may settle in several states, and this is the lowest that a search found in this cell.", "It is a half-metal, with its gap in the majority spin.", "The crystal comes out as a metal with its U, which suits insulators: a U favours moments, and an order of charges or orbitals that would open a gap can be missed."]}}